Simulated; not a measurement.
{"formula": "Na2HgF4", "space_group": "I4_1/amd", "property": "orbital make-up of the electronic states", "method": {"name": "r²SCAN, with Löwdin's projections of the states", "program": "our DFT code", "known_error": "In our tests on 61 crystals, our DFT code and VASP agreed within 0.05 eV on a centre and 1 point on a share nine times in ten, but another choice of orbitals often changes a share by 10 to 60% of itself, and typically moves a centre by 0.1 eV, or by 0.3 for an early metal's d and 0.7 for a metal's p."}, "notes": ["Our DFT code projects the states on free atoms' orbitals, made orthogonal by Löwdin's method, and our own script averages over energy, so counts and shares are approximate.", "A shell's centre is the mean energy of the middle 80% of its filled states, over all its element's atoms, and its marks are the means around their 10% and 90% points. Its count includes its share of the bonds, so a formally empty shell has one too.", "What a shell has below the lowest energy that is counted, as in the 2s bands of N, O and F, is left out, so its count can be short.", "Energies are from the valence-band top, and states are counted down to −12 eV, or −17 for Hg 5d. A shell may have gaps between its marks, so its centre is a mean and needn't be a level. Weight in a distant band can pull a mark far out, and the centre too.", "The shares of the highest filled and the lowest empty state are means over any states that are degenerate with them. Those within 0.3 eV can differ, since a flatter band nearby can outweigh that state.", "These states are calculated without spin–orbit coupling, which would split Hg 5d.", "The remaining notes are on the crystal's structure and ground state.", "The gap of a halide in r²SCAN is typically 25 to 35% too narrow, by our tests."], "caution": "Some of these results are doubtful; see the notes after them.", "structure": {"origin_choice": 2, "cell": {"a": 7.134, "c": 7.378}, "sites": [["Na", "8c", 0, 0, 0], ["Hg", "4b", 0, 0.25, 0.375], ["F", "16h", 0, 0.0562, 0.6988]], "relaxed_in": "r²SCAN", "starting_structure": "a calculated one from the Alexandria database"}, "values": {"filled_shells": {"Hg 5d": {"electrons_per_atom": 9.9, "centre_eV": -3.81, "lower_mark_eV": -4.8, "upper_mark_eV": -1.1}, "F 2p": {"electrons_per_atom": 5.8, "centre_eV": -2.1, "lower_mark_eV": -4.1, "upper_mark_eV": -1.0}}, "shares_within_0.3_eV_of_the_valence_band_top_percent": {"F 2p": 67, "Hg 5d": 32, "the rest": 1}, "shares_within_0.3_eV_of_the_conduction_band_bottom_percent": {"F 2p": 16, "Hg 5d": 2, "the rest": 83}, "shares_of_the_highest_filled_state_percent": {"F 2p": 69, "Hg 5d": 31, "the rest": 1}, "shares_of_the_lowest_empty_state_percent": {"F 2p": 13, "Hg 5d": 2, "the rest": 85}}, "ground_state": {"method": "r²SCAN", "program": "our DFT code", "energy_above_hull_meV_per_atom": 7, "magnetic_order": "none"}, "notes_on_the_results": {"notes": ["The rest of the states lies in shells that aren't named, such as most elements' outer s, or in no orbital, as between the atoms. At the conduction-band bottom it is so large that the named shells are a poor description. Most metals' empty p shells aren't projected on, so their neighbours' counts and shares take in part of that weight."]}, "run_times": {"this_property": ["Our DFT code, r²SCAN single point with density of states (14 atoms, 5×5×5 k-mesh, 11×11×11 k-mesh for the density of states): 11 s on 16 vCPUs (Intel Xeon)."]}}